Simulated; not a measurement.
{"material": "P4₂/mnm CrO₂(100) on Fm-3m YPo(100)", "family": "joints between two conductors", "design": {"substrate": "YPo", "film": "CrO2", "fit": 1}, "method": "One abrupt interface between two stoichiometric slabs in vacuum, at 0 K, with the film strained to the substrate. Indices are on the axes of each space group's standard setting. Each crystal was relaxed beforehand in r²SCAN+rVV10 in VASP. The learned potential PET-MAD ranked its faces and endings, and with D3 chose the arrangement, and but for magnetic metals and some other magnets set the film's thinning and inner displacements and each slab's far face, which DFT holds as they are. r²SCAN+rVV10 in our DFT code (PAW, 480 eV, dipole correction) relaxed up to 6 Å on each side of the interface, and the same atoms of each slab alone, for up to three pairs of endings. The values are those of the pair with the highest work of separation less the cost of its two cuts, which is the potential's less what the bare slabs gain in DFT.", "check_against_measurements": {"summary": "The works were compared with published values for 30 pairs. The 6 pairs of solid elements, whose values rest on estimated surface energies, were 0.27 J/m² off (root mean square), but the 24 of a metal on a carbide, nitride or boride, mostly measured as liquid drops and then raised by 28% (the median by which the solid metals' calculated surface energies exceed their liquids' measured surface tensions), were 1.3 J/m² too high on average, and their differences hardly beat predicting none (1.15 against 1.26 J/m²). The work functions of 41 faces, nearly all of elements, were 0.31 eV off, and 0.11 eV too low on average. Works between other compounds, and the distance, are unchecked. About a fifth of the library was added after this comparison: most of its magnets, ordered alloys and semimetals, every crystal of over 24 atoms, and those with Pr, Nd or a noble gas.", "properties": {"work of separation": {"bar": "missed, with an error in a change of 1.18 J/m², against a bar of 0.45 and 1.44 for predicting no change", "least_change_taken_as_resolved": "1.45 J/m²"}, "contact potential": {"bar": "missed, with an error in a change of 0.41 eV, against a bar of 0.30 and 0.82 for predicting no change", "least_change_taken_as_resolved": "0.45 eV"}}}, "warnings": ["r²SCAN often makes a magnetic metal's moments too large, as it may CrO₂'s.", "Nothing tests how far the two crystals would react in time, or whether this interface could be grown. Other faces, endings or oxygen contents can give very different values."], "caution": "Some of these results are doubtful; see the notes after them.", "substrate": {"formula": "YPo", "space_group": "Fm-3m", "lattice_lengths_A": [6.305, 6.305, 6.305], "face": "(100)", "cells_in_the_ending": 1, "outer_planes_before_relaxing": "YPo, YPo at 3.2 Å", "on_the_relaxed_bare_face": "each element's outermost atom lies at a depth of 0.0 Å for Po and 0.9 Å for Y", "bare_work_function_eV": 3.34}, "film": {"formula": "CrO2", "space_group": "P4_2/mnm", "lattice_lengths_A": [4.406, 4.406, 2.914], "face": "(100)", "cells_in_the_ending": 1, "outer_planes_before_relaxing": "O, Cr at 0.9 Å, O at 1.7 Å, O at 2.2 Å", "on_the_relaxed_bare_face": "each element's outermost atom lies at a depth of 0.0 Å for O and 0.9 Å for Cr", "note": "The lattice lengths are the unstrained crystal's, and the bare levels the strained film's.", "bare_work_function_eV": 6.42}, "fit": "3 cells of CrO₂(100) on 2 of YPo(100), with [010] along [011], in 39.8 Å² and 70 atoms; the film is strained by +2.0% and +1.2% in the plane and −1.8% along its normal", "values": {"work_of_separation_J_per_m2": 3.38, "shortest_distance_across_A": 1.97, "contact_potential_eV": 3.08}, "standard_errors": {}, "definitions": {"work_of_separation_J_per_m2": "The energy to part the interface into two relaxed slabs, with the film still strained.", "shortest_distance_across_A": "The shortest distance between an atom of the substrate and one of the film.", "contact_potential_eV": "The film's work function less the substrate's, on the bare faces that join."}, "search": ["the learned potential PET-MAD, with D3's dispersion, relaxed 32 placings, and has a work of separation of 1.89 J/m² for this one", "YPo ends, before relaxing and in one cell of its face, in YPo, YPo at 3.2 Å", "CrO₂ ends, before relaxing and in one cell of its face, in O, Cr at 0.9 Å, O at 1.7 Å, O at 2.2 Å", "the potential has no spin, and was given V in place of Cr", "in the search, magnetic CrO₂ kept its bulk's structure throughout"], "other_endings": [], "bonding": "shortest distance across 1.97 Å (O–Y, the film's atom first); contacts within 1.17 times their covalent radii and 0.7 Å of both atoms' shortest: O–Y 7.5 per nm² at 1.97–2.05 Å", "magnetism": ["bulk CrO₂ is ferromagnetic, with 2.3 µB on Cr and 2.0 µB for each formula unit, which came lowest from 7 collinear starts in VASP's r²SCAN before it was relaxed, by 91 meV for each magnetic atom; longer and non-collinear orders weren't tried, and the real crystal's may differ", "in our DFT code's spheres, which differ from VASP's, its magnetic atoms nearest the interface have 1.8 to 2.1 µB on Cr, against 1.6 µB on Cr at the bare face; inside the slab they have 1.9 µB on Cr", "with spins started as in the bulk, the joined cell has 38.9 µB, and its parts 36.0"], "moments_of_the_structures_atoms_bohr_magnetons": [0.0, 0.0, 0.0, -0.0, 0.0, 0.0, 0.01, -0.0, 0.0, 0.0, 0.0, -0.0, 0.0, 0.0, 0.01, -0.0, -0.34, 1.97, -0.1, -0.1, 1.86, -0.13, -0.13, 1.87, -0.11, -0.11, 1.88, -0.11, -0.11, 1.97, -0.06, -0.06, 2.14, 0.01, -0.34, 1.97, -0.1, -0.1, 1.86, -0.13, -0.13, 1.87, -0.11, -0.11, 1.88, -0.11, -0.11, 1.94, -0.06, -0.06, 2.14, 0.02, -0.34, 1.97, -0.1, -0.1, 1.86, -0.13, -0.13, 1.87, -0.11, -0.11, 1.88, -0.11, -0.11, 1.94, -0.09, -0.06, 1.83, 0.02], "structure": {"cell_A": [[4.458, 0.0, 0.0], [0.0, 8.917, 0.0], [0.0, 0.0, 38.4]], "symbols": "Y Po Y Po Y Po Y Po Y Po Y Po Y Po Y Po O Cr O O Cr O O Cr O O Cr O O Cr O O Cr O O Cr O O Cr O O Cr O O Cr O O Cr O O Cr O O Cr O O Cr O O Cr O O Cr O O Cr O O Cr O", "substrate_atoms": 16, "positions_from_the_learned_potential_A": [[2.31, 2.25, 7.56], [0.07, 0.02, 6.66], [0.08, 0.02, 9.8], [2.3, 2.25, 10.63], [2.27, 2.24, 13.76], [0.04, 0.01, 13.83], [4.45, 0.01, 17.59], [2.29, 2.27, 16.86], [2.31, 6.71, 7.56], [0.07, 4.48, 6.66], [0.08, 4.48, 9.8], [2.3, 6.71, 10.63], [2.27, 6.7, 13.76], [0.04, 4.47, 13.61], [0.07, 4.46, 17.11], [2.29, 6.65, 16.86], [2.35, 2.98, 31.74], [3.23, 4.46, 30.88], [4.11, 2.98, 30.03], [1.88, 4.46, 29.57], [1.0, 2.98, 28.72], [0.12, 4.46, 27.86], [2.35, 2.98, 27.41], [3.23, 4.46, 26.55], [4.11, 2.98, 25.7], [1.88, 4.46, 25.24], [1.0, 2.98, 24.39], [0.12, 4.46, 23.53], [2.35, 2.98, 23.08], [3.23, 4.46, 22.22], [4.11, 2.98, 21.37], [1.88, 4.46, 20.91], [1.0, 2.98, 20.06], [0.12, 4.46, 19.2], [2.35, 5.95, 31.74], [3.23, 7.44, 30.88], [4.11, 5.95, 30.03], [1.88, 7.44, 29.57], [1.0, 5.95, 28.72], [0.12, 7.44, 27.86], [2.35, 5.95, 27.41], [3.23, 7.44, 26.55], [4.11, 5.95, 25.7], [1.88, 7.44, 25.24], [1.0, 5.95, 24.39], [0.12, 7.44, 23.53], [2.35, 5.95, 23.08], [3.23, 7.44, 22.22], [4.11, 5.95, 21.37], [1.88, 7.44, 20.91], [1.0, 5.95, 20.06], [0.12, 7.44, 19.2], [2.35, 0.01, 31.74], [3.23, 1.49, 30.88], [4.11, 0.01, 30.03], [1.88, 1.49, 29.57], [1.0, 0.01, 28.72], [0.12, 1.49, 27.86], [2.35, 0.01, 27.41], [3.23, 1.49, 26.55], [4.11, 0.01, 25.7], [1.88, 1.49, 25.24], [1.0, 0.01, 24.39], [0.12, 1.49, 23.53], [2.35, 0.01, 23.08], [3.23, 1.49, 22.22], [4.11, 0.01, 21.37], [1.88, 1.49, 20.91], [1.0, 0.01, 20.06], [0.12, 1.49, 19.2]], "relaxed_positions_A": [[2.31, 2.25, 7.56], [0.07, 0.02, 6.66], [0.08, 0.02, 9.8], [2.3, 2.25, 10.63], [2.34, 2.23, 13.74], [0.1, 0.02, 13.48], [4.51, 0.01, 18.02], [2.31, 2.23, 16.83], [2.31, 6.71, 7.56], [0.07, 4.48, 6.66], [0.08, 4.48, 9.8], [2.3, 6.71, 10.63], [2.34, 6.72, 13.74], [0.1, 4.48, 13.59], [0.08, 4.47, 17.48], [2.31, 6.72, 16.83], [2.27, 2.99, 32.32], [3.15, 4.47, 31.47], [4.03, 2.99, 30.61], [1.8, 4.47, 30.16], [0.92, 2.99, 29.3], [0.04, 4.47, 28.45], [2.27, 2.99, 27.99], [3.15, 4.47, 27.14], [4.03, 2.99, 26.28], [1.8, 4.47, 25.83], [0.92, 2.99, 24.99], [0.07, 4.47, 24.09], [2.29, 3.0, 23.66], [3.16, 4.47, 22.81], [3.97, 2.98, 21.86], [1.81, 4.47, 21.4], [0.9, 2.97, 20.71], [0.3, 4.47, 19.44], [2.27, 5.96, 32.32], [3.15, 7.45, 31.47], [4.03, 5.96, 30.61], [1.8, 7.45, 30.16], [0.92, 5.96, 29.3], [0.04, 7.45, 28.45], [2.27, 5.96, 27.99], [3.15, 7.45, 27.14], [4.03, 5.96, 26.28], [1.8, 7.45, 25.83], [0.92, 5.95, 24.99], [0.07, 7.44, 24.11], [2.29, 5.95, 23.66], [3.16, 7.43, 22.87], [3.97, 5.97, 21.86], [1.81, 7.45, 21.48], [0.9, 5.98, 20.71], [0.34, 7.56, 19.51], [2.27, 0.02, 32.32], [3.15, 1.5, 31.47], [4.03, 0.02, 30.61], [1.8, 1.5, 30.16], [0.92, 0.02, 29.3], [0.04, 1.5, 28.45], [2.27, 0.02, 27.99], [3.15, 1.5, 27.14], [4.03, 0.02, 26.28], [1.8, 1.5, 25.83], [0.93, 0.02, 25.0], [0.07, 1.51, 24.11], [2.3, 0.02, 23.68], [3.16, 1.52, 22.87], [3.99, 0.02, 21.95], [1.81, 1.5, 21.48], [0.89, 0.02, 20.86], [0.35, 1.38, 19.51]], "largest_force_eV_per_A": 0.051}, "notes_on_the_results": {"warnings": ["In the joined cell, through much of the slab of YPo, some distances between neighbours have changed by about 0.6 Å beyond any strain, so it may no longer have the structure that is named."]}, "run_times": ["structure search with the learned potential PET-MAD and D3 (70 atoms): 84 s on 16 vCPUs (AMD EPYC).", "r²SCAN+rVV10 relaxation of a slab in our DFT code, 2 runs (16 to 70 atoms): 52 to 3,923 s each on 16 vCPUs (AMD EPYC).", "r²SCAN+rVV10 single point of a slab in our DFT code, 2 runs (16 to 70 atoms): 42 to 814 s each on 16 vCPUs (AMD EPYC).", "r²SCAN+rVV10 relaxation of a slab in our DFT code (54 atoms): 135 s on 16 vCPUs (AMD EPYC).", "r²SCAN+rVV10 single point of a slab in our DFT code (54 atoms): 71 s on 16 vCPUs (AMD EPYC)."]}